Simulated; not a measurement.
{"formula": "C17H12Br2S5", "space_group": "P-1", "property": "electric field gradients and quadrupole couplings", "method": {"name": "r²SCAN+rVV10", "program": "dft", "known_error": "In our tests on 74 crystals, 83 quadrupole couplings of various elements lay typically 10% from the measured ones, and within 25% four times in five, though small ones can be far off."}, "notes": ["The gradients are for atoms at rest. Vzz is the tensor's principal value of largest size. A coupling is the size of eQVzz/h, for the isotope's tabulated quadrupole moment Q (Stone, IAEA, INDC(NDS)-0833, 2021). A site's number counts its element's sites in the structure's order.", "Our tests had no ²H. Where water or a CH₃, NH₃ or NH₄ group turns, a measured coupling is an average, and can be far smaller.", "The remaining notes are on the crystal's structure and ground state.", "In a crystal of molecules, the gap in r²SCAN+rVV10 was typically 35 to 45% narrower than by G₀W₀ in our tests."], "caution": "Some of these results are doubtful; see the notes after them.", "values": {"sites": {"C1": {"Vzz_1e21_V_per_m2": 2.78, "asymmetry": 0.34}, "C2": {"Vzz_1e21_V_per_m2": 2.8, "asymmetry": 0.28}, "C3": {"Vzz_1e21_V_per_m2": -1.66, "asymmetry": 0.42}, "C4": {"Vzz_1e21_V_per_m2": 1.85, "asymmetry": 0.54}, "C5": {"Vzz_1e21_V_per_m2": 2.51, "asymmetry": 0.47}, "C6": {"Vzz_1e21_V_per_m2": 2.41, "asymmetry": 0.26}, "C7": {"Vzz_1e21_V_per_m2": 2.85, "asymmetry": 0.07}, "C8": {"Vzz_1e21_V_per_m2": -3.52, "asymmetry": 0.71}, "C9": {"Vzz_1e21_V_per_m2": 2.39, "asymmetry": 0.65}, "C10": {"Vzz_1e21_V_per_m2": 2.9, "asymmetry": 0.02}, "C11": {"Vzz_1e21_V_per_m2": 2.92, "asymmetry": 0.04}, "C12": {"Vzz_1e21_V_per_m2": 2.54, "asymmetry": 0.23}, "C13": {"Vzz_1e21_V_per_m2": 2.71, "asymmetry": 0.22}, "C14": {"Vzz_1e21_V_per_m2": 2.92, "asymmetry": 0.06}, "C15": {"Vzz_1e21_V_per_m2": -1.86, "asymmetry": 0.52}, "C16": {"Vzz_1e21_V_per_m2": -3.45, "asymmetry": 0.62}, "C17": {"Vzz_1e21_V_per_m2": 2.69, "asymmetry": 0.2}, "H1": {"Vzz_1e21_V_per_m2": 2.83, "asymmetry": 0.06, "isotope": "2H", "quadrupole_coupling_size_MHz": 0.195, "highest_NQR_line_MHz": 0.149}, "H2": {"Vzz_1e21_V_per_m2": 2.74, "asymmetry": 0.02, "isotope": "2H", "quadrupole_coupling_size_MHz": 0.189, "highest_NQR_line_MHz": 0.143}, "H3": {"Vzz_1e21_V_per_m2": 2.69, "asymmetry": 0.03, "isotope": "2H", "quadrupole_coupling_size_MHz": 0.186, "highest_NQR_line_MHz": 0.141}, "H4": {"Vzz_1e21_V_per_m2": 2.68, "asymmetry": 0.04, "isotope": "2H", "quadrupole_coupling_size_MHz": 0.186, "highest_NQR_line_MHz": 0.141}, "H5": {"Vzz_1e21_V_per_m2": 2.74, "asymmetry": 0.02, "isotope": "2H", "quadrupole_coupling_size_MHz": 0.189, "highest_NQR_line_MHz": 0.143}, "H6": {"Vzz_1e21_V_per_m2": 2.9, "asymmetry": 0.07, "isotope": "2H", "quadrupole_coupling_size_MHz": 0.201, "highest_NQR_line_MHz": 0.154}, "H7": {"Vzz_1e21_V_per_m2": 2.86, "asymmetry": 0.06, "isotope": "2H", "quadrupole_coupling_size_MHz": 0.197, "highest_NQR_line_MHz": 0.151}, "H8": {"Vzz_1e21_V_per_m2": 2.84, "asymmetry": 0.07, "isotope": "2H", "quadrupole_coupling_size_MHz": 0.196, "highest_NQR_line_MHz": 0.15}, "H9": {"Vzz_1e21_V_per_m2": 2.86, "asymmetry": 0.06, "isotope": "2H", "quadrupole_coupling_size_MHz": 0.197, "highest_NQR_line_MHz": 0.151}, "H10": {"Vzz_1e21_V_per_m2": 2.81, "asymmetry": 0.07, "isotope": "2H", "quadrupole_coupling_size_MHz": 0.194, "highest_NQR_line_MHz": 0.149}, "H11": {"Vzz_1e21_V_per_m2": 2.85, "asymmetry": 0.06, "isotope": "2H", "quadrupole_coupling_size_MHz": 0.197, "highest_NQR_line_MHz": 0.151}, "H12": {"Vzz_1e21_V_per_m2": 2.87, "asymmetry": 0.07, "isotope": "2H", "quadrupole_coupling_size_MHz": 0.198, "highest_NQR_line_MHz": 0.152}, "S1": {"Vzz_1e21_V_per_m2": -27.4, "asymmetry": 0.6, "isotope": "33S", "quadrupole_coupling_size_MHz": 46.0, "highest_NQR_line_MHz": 24.4}, "S2": {"Vzz_1e21_V_per_m2": -24.6, "asymmetry": 0.73, "isotope": "33S", "quadrupole_coupling_size_MHz": 41.3, "highest_NQR_line_MHz": 22.4}, "S3": {"Vzz_1e21_V_per_m2": 18.6, "asymmetry": 0.72, "isotope": "33S", "quadrupole_coupling_size_MHz": 31.2, "highest_NQR_line_MHz": 16.9}, "S4": {"Vzz_1e21_V_per_m2": 17.5, "asymmetry": 0.6, "isotope": "33S", "quadrupole_coupling_size_MHz": 29.4, "highest_NQR_line_MHz": 15.5}, "S5": {"Vzz_1e21_V_per_m2": 18.8, "asymmetry": 0.97, "isotope": "33S", "quadrupole_coupling_size_MHz": 31.6, "highest_NQR_line_MHz": 18.1}, "Br1": {"Vzz_1e21_V_per_m2": 72.9, "asymmetry": 0.07, "Vzz_axis": "towards a neighbouring C", "isotope": "79Br", "quadrupole_coupling_size_MHz": 544, "highest_NQR_line_MHz": 272}, "Br2": {"Vzz_1e21_V_per_m2": 73.2, "asymmetry": 0.11, "Vzz_axis": "towards a neighbouring C", "isotope": "79Br", "quadrupole_coupling_size_MHz": 547, "highest_NQR_line_MHz": 274}}}, "structure": {"cell": {"a": 5.416, "b": 11.015, "c": 16.559, "alpha": 102.45, "beta": 95.01, "gamma": 101.87}, "sites": [["C", "2i", 0.0661, 0.0779, 0.1539], ["C", "2i", -0.0256, 0.3884, 0.738], ["C", "2i", 0.0642, 0.7052, 0.8758], ["C", "2i", 0.0545, 0.5825, 0.8815], ["C", "2i", 0.0122, 0.4795, 0.6831], ["C", "2i", 0.1579, 0.4246, 0.4212], ["C", "2i", 0.1888, 0.5147, 0.3739], ["C", "2i", 0.0766, 0.661, 0.5894], ["C", "2i", 0.2126, 0.023, 0.2122], ["C", "2i", 0.1794, 0.0437, 0.2964], ["C", "2i", 0.2462, 0.5653, 0.6913], ["C", "2i", 0.2803, 0.6573, 0.6448], ["C", "2i", 0.3151, 0.9939, 0.3512], ["C", "2i", 0.3811, 0.9491, 0.1832], ["C", "2i", 0.4693, 0.7185, 0.9804], ["C", "2i", 0.4838, 0.9218, 0.3205], ["C", "2i", 0.5174, 0.8977, 0.237], ["H", "2i", 0.0462, 0.0996, 0.3198], ["H", "2i", 0.1561, 0.7025, 0.2932], ["H", "2i", -0.1047, 0.9511, 0.9102], ["H", "2i", 0.1382, 0.9529, 0.8444], ["H", "2i", 0.1534, 0.3697, 0.7621], ["H", "2i", 0.3129, 0.42, 0.4657], ["H", "2i", 0.2898, 1.0115, 0.4165], ["H", "2i", 0.3717, 0.5814, 0.3809], ["H", "2i", 0.406, 0.9298, 0.1177], ["H", "2i", 0.4039, 0.561, 0.7349], ["H", "2i", 0.3532, 0.1601, 0.7866], ["H", "2i", 0.4619, 0.7246, 0.6519], ["S", "2i", 0.1809, 0.5513, 0.1711], ["S", "2i", 0.1561, 0.2521, 0.1887], ["S", "2i", 0.3204, 0.8197, 0.9371], ["S", "2i", 0.3019, 0.562, 0.9483], ["S", "2i", 0.2592, 0.2273, 0.9556], ["Br", "2i", 0.1198, 0.7859, 0.5253], ["Br", "2i", 0.3291, 0.1483, 0.6061]], "relaxed_in": "r²SCAN+rVV10", "starting_structure": "a measured one from the Crystallography Open Database"}, "ground_state": {"method": "r²SCAN+rVV10", "program": "dft", "energy_above_hull_meV_per_atom": 190, "magnetic_order": "none"}, "notes_on_the_results": {"notes": ["By Löwdin's projections, Br1's p orbital along the axis of Vzz holds 1.21 electrons, and the two across it 1.94 each on average; Br2's p orbital along the axis of Vzz holds 1.20 electrons, and the two across it 1.94 each on average. These counts move charge from anions to cations, so they compare only between sites with like neighbours, and to about 0.03 electron. In our tests such counts followed large changes of a gradient, but not always those of about 10%.", "Where the asymmetry is near 1, Vzz's sign and axis say little.", "The remaining notes are on the crystal's structure and ground state.", "The crystal's relaxation moved far from the starting structure.", "Its volume ends 6% smaller and its cell's c ends 7% shorter than in the measured structure from which it began. The calculation leaves out thermal and zero-point expansion."]}, "run_times": {"this_property": ["r²SCAN+rVV10 single point with electric field gradients (72 atoms, 56 k-points): 46 s on 16 vCPUs (Intel Xeon).", "r²SCAN+rVV10 single point (72 atoms, 56 k-points): 54 s on 16 vCPUs (AMD EPYC).", "Together these used 27 vCPU-minutes."]}}